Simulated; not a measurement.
{"formula": "Sr5Mo2N7", "space_group": "P-1", "property": "band gap", "method": {"name": "HSE06, without phonons or spin–orbit coupling, but for the values that name the coupling", "program": "dft", "known_error": "In our tests on 150 semiconductors to which it gave 1 to 4 eV, HSE06 missed the measured gap by 0.3 eV on average, and was up to about 1 eV too narrow in ionic ones."}, "notes": ["Coordinates of k are in the reciprocal axes of the conventional cell."], "structure": {"cell": {"a": 6.453, "b": 9.26, "c": 9.316, "alpha": 64.71, "beta": 83.38, "gamma": 89.38}, "sites": [["Sr", "2i", 0.0959, 0.2087, 0.4241], ["Sr", "2i", 0.2057, 0.4158, 0.6483], ["Sr", "2i", 0.237, 0.0115, 0.0595], ["Sr", "2i", 0.3473, 0.5904, 0.1746], ["Sr", "2i", 0.3972, 0.845, 0.7383], ["Mo", "2i", 0.0783, 0.3563, 0.0252], ["Mo", "2i", 0.3802, 0.785, 0.4134], ["N", "2i", 0.0318, 0.5518, 0.8234], ["N", "2i", 0.0892, 0.8082, 0.9645], ["N", "2i", 0.15, 0.6729, 0.3989], ["N", "2i", 0.2694, 0.9491, 0.4584], ["N", "2i", 0.3476, 0.2991, 0.0514], ["N", "2i", 0.451, 0.1359, 0.783], ["N", "2i", 0.4672, 0.3465, 0.4223]], "relaxed_in": "r²SCAN", "starting_structure": "a measured one from the Crystallography Open Database"}, "values": {"band_gap_eV": 2.09, "gap_type": "indirect, but nearly direct", "valence_top_at": "zone-boundary point k = (0.5, 0, 0.5)", "conduction_bottom_at": "zone-boundary point k = (0.5, −0.5, 0)", "least_direct_gap_eV": 2.1, "least_direct_gap_at": "zone-boundary point k = (0.5, 0, 0.5)", "band_gap_with_spin_orbit_eV": 2.09}, "ground_state": {"method": "r²SCAN", "program": "dft", "energy_above_hull_meV_per_atom": 0, "band_gap_eV": 1.42, "magnetic_order": "none"}, "notes_on_the_results": {"notes": ["Spin–orbit coupling doesn't change the gap in r²SCAN on this structure, and so is taken not to change HSE06's."]}, "run_times": {"this_property": ["HSE06 single point with band energies (28 atoms, 36 k-points, bands at 2 k-points): 42 s on 32 vCPUs (AMD EPYC).", "r²SCAN+SOC single point with band energies (28 atoms, 24 k-points, with a search for the band edges over many further k-points): 35 s on 16 vCPUs (AMD EPYC).", "Together these used 32 vCPU-minutes.", "Of these, the runs added for a study of the band edges with spin–orbit coupling (methods run: r²SCAN+SOC) used 9.3 vCPU-minutes.", "A calculation may also rest on runs that weren't added for it."]}}